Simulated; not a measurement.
{"formula": "Cs3ICl2", "space_group": "P-3m1", "property": "Bader charges", "method": {"name": "r²SCAN+rVV10, with Bader's analysis of the density", "program": "our DFT code", "known_error": "In our tests on over 100 crystals, our DFT code's and VASP's mean charges of an element differed by 0.01 e in the median, and by about 0.3 e at most, in perchlorates, where our DFT code's match a calculation with all the electrons."}, "notes": ["A Bader charge is not an oxidation state: in a salt it's usually smaller, and in an alloy it also counts how the atoms share the space.", "Our own script averages the atoms' charges, and gives any maximum of the density on a bond between two like atoms of a non-metal or metalloid to those atoms.", "The values leave out spin–orbit coupling.", "The remaining notes are on the crystal's structure and ground state.", "The gap of a halide in r²SCAN+rVV10 is typically 25 to 35% too narrow, by our tests.", "With spin–orbit coupling a gap in r²SCAN+rVV10 is usually too narrow, so it needn't be nearer the real one than the gap without."], "values": {"mean_charges_e": {"Cs": 0.84, "I": -0.8, "Cl": -0.86}, "mean_basin_volumes_Å3": {"Cs": 40.7, "I": 61.8, "Cl": 40.3}}, "structure": {"cell": {"a": 5.068, "c": 12.377}, "sites": [["Cs", "1a", 0, 0, 0], ["Cs", "2d", "1/3", "2/3", 0.3056], ["I", "1b", 0, 0, 0.5], ["Cl", "2d", "1/3", "2/3", 0.8474]], "relaxed_in": "r²SCAN+rVV10", "starting_structure": "a calculated one from the Open Quantum Materials Database"}, "ground_state": {"method": "r²SCAN+rVV10", "program": "our DFT code", "energy_above_hull_meV_per_atom": 48, "magnetic_order": "none"}, "notes_on_the_results": {"notes": ["The basins leave out 4% of the cell, where the density is under 0.001 electrons per bohr³."]}, "run_times": {"this_property": ["Our DFT code, r²SCAN+rVV10 single point with Bader charges (6 atoms, 144 k-points): 19 s on 4 vCPUs (Intel Xeon)."]}}